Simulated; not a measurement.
{"series": "Core levels of the products of the adsorption of the methylsilanes on bare α-Al₂O₃(0001)", "what_changes": "the number of methyl groups", "about": "These values are gathered from the members' own records, and the series may have further members that aren't given here. A pair of members is compared in the methods that have both. The methods disagree on it if two put it in opposite orders, each by more than any stated margin, and it's otherwise too close to tell if one is within that margin. Signs are counted likewise. A percentage is null where the mean size is within the margin. Agreement between methods doesn't show that they're right.", "quantities": [{"quantity": "Si 2p3/2 binding energy from the clean face's vacuum level, in eV", "methods_and_checks": ["Plane-wave PAW DFT in VASP 6.6.1, as the difference of total energies with and without a core hole, corrected on a surface for the hole's periodic images. Each functional takes the same structure, which r²SCAN+rVV10 in our DFT code relaxed, mostly from a learned potential's proposal. Each element's binding energies are tied to one measured line, so the functionals' agreement on their size shows little, and it's their changes between members that test them. The runs have a frozen core, and on our test molecules r²SCAN's 2p shifts of Al, Si, P and S were on average 6 to 7% larger than all-electron PySCF's, by up to 0.6 eV, and some metals' were off by as large a share or more. A small shift whose initial- and final-state parts nearly cancel can be off by a larger one. A member with unlike atoms of an element gives the sort that its note names. Unless the quantity names an element, that atom can be of another element from one member to the next, as the one that binds comes first. Outside metals each face has its own zero, its vacuum level, so a change of binding energy between faces includes that of their potentials, and spectra wouldn't show it as it stands. Members can differ in their site and coverage, and their own records have the known errors."], "members": [{"member": "SiH4", "note": "2p3/2 of Si in SiH3, bonded to 3 H, and to O of the surface; its sort is unchecked against measurements", "r²SCAN": 107.08, "HSE06": 107.13, "PBEsol": 106.96}, {"member": "SiHMe3", "note": "2p3/2 of Si in C2H7Si, bonded to H and 2 C, and to O of the surface; its sort is unchecked against measurements", "r²SCAN": 106.84, "HSE06": 106.88, "PBEsol": 106.75}], "agreement": {"margin": 0.1, "all methods": {"on_each_member's_sign": {"agree": 2, "disagree": 0}, "on_each_pair's_order": {"agree": 1, "disagree": 0}}, "HSE06 against r²SCAN": {"on_each_member's_sign": {"agree": 2, "disagree": 0}, "on_each_pair's_order": {"agree": 1, "disagree": 0}, "mean_difference": 0.045, "mean_absolute_difference_as_percent_of_the_mean_size": 0.0, "mean_absolute_difference_in_changes_between_members_as_percent_of_their_mean_size": 4.2}, "PBEsol against r²SCAN": {"on_each_member's_sign": {"agree": 2, "disagree": 0}, "on_each_pair's_order": {"agree": 1, "disagree": 0}, "mean_difference": -0.105, "mean_absolute_difference_as_percent_of_the_mean_size": 0.1, "mean_absolute_difference_in_changes_between_members_as_percent_of_their_mean_size": 12.5}}}, {"quantity": "shift of the named atom's line from the free molecule's, in eV", "methods_and_checks": ["Plane-wave PAW DFT in VASP 6.6.1, as the difference of total energies with and without a core hole, corrected on a surface for the hole's periodic images. Each functional takes the same structure, which r²SCAN+rVV10 in our DFT code relaxed, mostly from a learned potential's proposal. Each element's binding energies are tied to one measured line, so the functionals' agreement on their size shows little, and it's their changes between members that test them. The runs have a frozen core, and on our test molecules r²SCAN's 2p shifts of Al, Si, P and S were on average 6 to 7% larger than all-electron PySCF's, by up to 0.6 eV, and some metals' were off by as large a share or more. A small shift whose initial- and final-state parts nearly cancel can be off by a larger one. A member with unlike atoms of an element gives the sort that its note names. Unless the quantity names an element, that atom can be of another element from one member to the next, as the one that binds comes first. Outside metals each face has its own zero, its vacuum level, so a change of binding energy between faces includes that of their potentials, and spectra wouldn't show it as it stands. Members can differ in their site and coverage, and their own records have the known errors."], "members": [{"member": "SiH4", "note": "2p3/2 of Si in SiH3, bonded to 3 H, and to O of the surface; counted from free SiH4's Si bonded to 4 H; its sort is unchecked against measurements", "r²SCAN": -0.02, "HSE06": 0.03, "PBEsol": -0.14}, {"member": "SiHMe3", "note": "2p3/2 of Si in C2H7Si, bonded to H and 2 C, and to O of the surface; counted from free SiHMe3's Si bonded to H and 3 C; its sort is unchecked against measurements", "r²SCAN": 0.87, "HSE06": 0.89, "PBEsol": 0.75}], "agreement": {"margin": 0.1, "all methods": {"on_each_member's_sign": {"agree": 1, "disagree": 0, "too_close_to_tell": 1}, "on_each_pair's_order": {"agree": 1, "disagree": 0}}, "HSE06 against r²SCAN": {"on_each_member's_sign": {"agree": 1, "disagree": 0, "too_close_to_tell": 1}, "on_each_pair's_order": {"agree": 1, "disagree": 0}, "mean_difference": 0.035, "mean_absolute_difference_as_percent_of_the_mean_size": 7.9, "mean_absolute_difference_in_changes_between_members_as_percent_of_their_mean_size": 3.4}, "PBEsol against r²SCAN": {"on_each_member's_sign": {"agree": 1, "disagree": 0, "too_close_to_tell": 1}, "on_each_pair's_order": {"agree": 1, "disagree": 0}, "mean_difference": -0.12, "mean_absolute_difference_as_percent_of_the_mean_size": 27.0, "mean_absolute_difference_in_changes_between_members_as_percent_of_their_mean_size": 0.0}}}, {"quantity": "shift from the substrate's own line, of a surface atom that the species has changed, in eV", "methods_and_checks": ["Plane-wave PAW DFT in VASP 6.6.1, as the difference of total energies with and without a core hole, corrected on a surface for the hole's periodic images. Each functional takes the same structure, which r²SCAN+rVV10 in our DFT code relaxed, mostly from a learned potential's proposal. Each element's binding energies are tied to one measured line, so the functionals' agreement on their size shows little, and it's their changes between members that test them. The runs have a frozen core, and on our test molecules r²SCAN's 2p shifts of Al, Si, P and S were on average 6 to 7% larger than all-electron PySCF's, by up to 0.6 eV, and some metals' were off by as large a share or more. A small shift whose initial- and final-state parts nearly cancel can be off by a larger one. A member with unlike atoms of an element gives the sort that its note names. Unless the quantity names an element, that atom can be of another element from one member to the next, as the one that binds comes first. Outside metals each face has its own zero, its vacuum level, so a change of binding energy between faces includes that of their potentials, and spectra wouldn't show it as it stands. Members can differ in their site and coverage, and their own records have the known errors."], "members": [{"member": "SiH4", "note": "1s of surface O bonded to 2 Al, and to Si of the species; its sort is unchecked against measurements", "r²SCAN": 1.9, "HSE06": 1.91, "PBEsol": 1.82}, {"member": "SiHMe3", "note": "1s of surface O bonded to 2 Al, and to Si of the species; its sort is unchecked against measurements", "r²SCAN": 1.48, "HSE06": 1.49, "PBEsol": 1.39}], "agreement": {"margin": 0.1, "all methods": {"on_each_member's_sign": {"agree": 2, "disagree": 0}, "on_each_pair's_order": {"agree": 1, "disagree": 0}}, "HSE06 against r²SCAN": {"on_each_member's_sign": {"agree": 2, "disagree": 0}, "on_each_pair's_order": {"agree": 1, "disagree": 0}, "mean_difference": 0.01, "mean_absolute_difference_as_percent_of_the_mean_size": 0.6, "mean_absolute_difference_in_changes_between_members_as_percent_of_their_mean_size": 0.0}, "PBEsol against r²SCAN": {"on_each_member's_sign": {"agree": 2, "disagree": 0}, "on_each_pair's_order": {"agree": 1, "disagree": 0}, "mean_difference": -0.085, "mean_absolute_difference_as_percent_of_the_mean_size": 5.0, "mean_absolute_difference_in_changes_between_members_as_percent_of_their_mean_size": 2.4}}}]}